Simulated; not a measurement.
{"fragment": "AlCl3", "formula": "AlCl3", "covered_by": "PF3*, 3 in the cell, or 2.9 a nm²", "face": "IrAl(110)", "about": "Part of a network of reactions for the thermal atomic layer deposition of IrAl on itself. The slab was cut from the crystal at rev-vdW-DF2's lattice (a = 3.006 Å), and is 6.5 Å thick, with its lowest 50% of atoms held and Al and Ir outermost. In rev-vdW-DF2 it had the lowest surface energy, by only 1 to 3%, of 8 endings of 5 low-index faces that aren't polar, each in its smallest cell, at chemical potentials midway between those of the film's equilibria with its two neighbouring solids. In rev-vdW-DF2's tests of this slab with Cl, CO and an adatom, a finer k-mesh than the energies' moved an energy of adsorption by up to 0.04 eV (2.2%), a wider cell (where the site was the same) by 0.02 eV (1.0%), and more held layers by 0.08 eV (4.1%), where the percentages are of those energies' mean size.", "method": "Plane-wave PAW DFT in our DFT code. rev-vdW-DF2 made the structures and vibrations, from starts that learned potentials proposed, and r²SCAN+rVV10, optB88-vdW and RPBE are single points on those structures. optB88-vdW is close kin to rev-vdW-DF2, so their agreement shows little. RPBE has no dispersion, so it binds large fragments too weakly, to the slab and to each other. A star marks what is adsorbed. Energies are electronic, with no zero-point energy unless they say so. PET-MAD ran with D3 dispersion. The slab is Al32Ir32, with its lowest 32 atoms held, in a cell of 1.02 nm² by 25 Å, with a dipole correction. Its k-mesh is 2×2 shifted for structures and 3×3 for energies, which are extrapolated from a Gaussian smearing of 0.2 eV. Each energy had a search for lower electronic states. rev-vdW-DF2's also tested for a magnet, and the other methods have spin only where it found one. In a bond or a structure the slab's atoms are marked (s) and the layer's (l), and z is from the slab's highest atom under the layer alone. Atoms count as bonded within 1.22 times the sum of their covalent radii plus 0.1 Å, and hollows of different stacking aren't told apart. Wavenumbers are with the slab held still, so by the reduced mass the stretch of a bond to one of its atoms is too low, by up to about half where that atom is much the lighter. The layer is held still too, so the stretch of a heavy atom's bond to one of its light atoms can be several times too low. The layer's copies are spectators, and whatever the equation names is added to them. Every structure has that same count, which stay whole on the slab but are arranged anew, and its energy is taken against the layer alone, as its own search arranged it, which needn't be the lowest way. What is added can squeeze the spectators into the rest of a small cell, which can cost more than on a wide face at this coverage. Only a metal atom that is added, bare or in a complex, may bond to spectators, and not if one of its ligands is their like. Any other bond to one counts as another species, and so as another step. Whether such a layer would form, or last at a process's temperature, isn't tested here.", "the_layer_alone_in_rev-vdW-DF2": {"copies_by_their_bonds": {"P to 1 Ir": 3}}, "known_errors": ["Against 9 binding energies of H, O and small molecules on Ru, Rh and Ir, derived from measurements, the mean absolute error was 0.33 eV (29% of the mean size) in rev-vdW-DF2, 0.49 (43%) in r²SCAN+rVV10, 0.33 (29%) in optB88-vdW and 0.29 (25%) in RPBE. In rev-vdW-DF2, all of them were too strong. RPBE's error is mostly that of NH₃ and two alkanes, which it binds too weakly or not at all. In rev-vdW-DF2, 7 differences between them of over 0.2 eV (0.61 on average) were 25% off, and 100% had the right sign. So rev-vdW-DF2 missed our pass mark (0.2 eV and 25%, with differences under 50% off and 85% right in sign). Trends between faces are barely tested. No measured case had a halogen, a precursor or a large ligand, or was on Mo or a compound.", "In all 26 whole reactions that were checked against tabulated enthalpies (of metal halides, carbonyls and RuO₄), all four methods put the way from the gaseous precursor to the film too far uphill, by a mean 1.6 to 1.9 eV a molecule (47% to 57% of the mean size). Their spread doesn't show this error, and how it's shared among the steps is unknown.", "That check is of clean faces. Among spectators only two values were checked, water's binding among O on Ru and CO's barrier to burning among O on Rh (with 0.44 of a layer, against the measured 0.5), and the mean absolute error was 0.18 eV (20% of the mean size) in rev-vdW-DF2, 0.33 (37%) in r²SCAN+rVV10, 0.18 (21%) in optB88-vdW and 0.27 (30%) in RPBE. These are too few for a pass.", "A lower arrangement may exist. A fragment that is no step's reactant has seldom had such a start.", "Of 161 random states and tops on covered faces, a search twice as long from another seed found one lower by over 0.1 eV for 29 (18%), by 1.12 eV at most, and only a higher one for 25. It found one for 1 of the 2 that had none.", "In 14 random cases with no spin in the narrower cells, VASP's r²SCAN+rVV10 gave the saddles' heights over their two ends within 0.008 eV of this program's on average (1.0% of their mean size), and 0.04 eV at worst."], "search": "The learned potential PET-MAD relaxed 56 starts, and then 32 changes to the lowest. The starts brought the free molecule down onto the layer or into a hole in it, or took its poses from the clean face, so a lower form may lie behind a barrier. Some were set aside, as a spectator broke up (8 starts). Another learned potential relaxed the lowest again. DFT relaxed 6 of the proposed structures.", "reaction": "AlCl3(g) → AlCl3*", "its_energy_eV": {"covered": {"rev-vdW-DF2": -2.06, "r²SCAN+rVV10": -2.4, "optB88-vdW": -2.16, "RPBE": -0.54, "range": "1.86 eV, 104% of their mean size (0.34 eV without RPBE)", "signs": "agree"}, "clean": {"rev-vdW-DF2": -2.08, "r²SCAN+rVV10": -2.29, "optB88-vdW": -2.08, "RPBE": -1.08}}, "rise_from_the_clean_face_eV": {"rev-vdW-DF2": 0.02, "r²SCAN+rVV10": -0.11, "optB88-vdW": -0.08, "RPBE": 0.54, "range": "0.65 eV, 347% of their mean size (0.13 eV without RPBE)", "signs": "differ, but only by RPBE's"}, "entrance": "PET-MAD pressed the molecule through the layer onto the slab and lifted it off in several ways, and DFT relaxed only the highest point of the lowest one or two, with the height of its centre held and springs that keep its bonds from stretching far, which can raise it. A point whose layer then moved by over 0.8 Å is passed over, so the easiest way in may be lower. It lay 4.7 Å from the slab, and at -0.41 eV against the free molecule in rev-vdW-DF2. So no clear barrier over the gas was seen, but the potential may hide one further in.", "in_rev-vdW-DF2": {"bonded": "Al to 2 Al and 1 Ir; Cl to 1 Al (×2)", "bonded_on_the_clean_face": "Al to 1 Al and 1 Ir; Cl to 1 Ir; Cl to 1 Al", "bonds_to_the_slab_Å": {"Al1–Ir(s)": [2.44], "Al1–Al(s)": [3.12, 3.12], "Cl2–Al(s)": [2.48], "Cl4–Al(s)": [2.49]}, "own_bonds_Å": {"Al1–Cl2": 2.28, "Al1–Cl3": 2.12, "Al1–Cl4": 2.27}, "bader_charge_e": -0.17, "bader_charges_e": {"Al1": 2.25, "Cl2": -0.81, "Cl3": -0.79, "Cl4": -0.81}, "work_function_eV": {"the_layer_alone": 5.23, "with_it": 5.66}, "wavenumbers_cm-1": "54 69 98 100 140 146 152 166 237 355 358 510", "to_the_nearest_spectators_Å": ["Cl2–P(l) 3.46", "Cl4–P(l) 3.46", "Cl4–F(l) 3.64"], "structure_Å": "Al1 0.00 0.00 2.21; Cl2 0.56 -2.16 2.64; Cl3 0.88 1.24 3.69; Cl4 -2.22 -0.20 2.64; Al(s) -2.38 0.30 0.21; Al(s) 1.08 -2.15 0.21; Ir(s) 0.21 0.29 -0.21; P(l) 3.98 -1.99 2.13; P(l) -3.20 3.08 2.13; F(l) -2.67 -3.79 3.07"}, "run_times": ["a search for a fragment's layers with the learned potential PET-MAD (96 atoms): 1,671 s on 16 vCPUs (AMD EPYC).", "anneals by molecular dynamics, and relaxations with a learned potential, and not DFT (76 atoms): 103 s on one shared H100.", "relaxations with a learned potential, and not DFT, 2 runs (76 to 80 atoms): 1 to 2 s each on one shared H100.", "rev-vdW-DF2 relaxation of a slab in our DFT code, 11 runs (76 to 80 atoms): 43 to 330 s each on 16 vCPUs (AMD EPYC, Intel Xeon).", "rev-vdW-DF2 single point on a slab in our DFT code, with a search for lower electronic states, 6 runs (76 to 80 atoms): 69 to 295 s each on 16 vCPUs (AMD EPYC, Intel Xeon).", "a search for a fragment's poses with the learned potential PET-MAD (68 atoms): 515 s on 16 vCPUs (AMD EPYC).", "a search for a fragment's poses among spectators with the learned potential PET-MAD (80 atoms): 562 s on 16 vCPUs (Intel Xeon).", "r²SCAN+rVV10 single point on a slab in our DFT code, with a search for lower electronic states, 3 runs (76 to 80 atoms): 227 to 425 s each on 16 vCPUs (Intel Xeon).", "optB88-vdW single point on a slab in our DFT code, with a search for lower electronic states, 3 runs (76 to 80 atoms): 27 to 57 s each on 16 vCPUs (AMD EPYC, Intel Xeon).", "RPBE single point on a slab in our DFT code, with a search for lower electronic states, 3 runs (76 to 80 atoms): 43 to 59 s each on 16 vCPUs (Intel Xeon).", "rev-vdW-DF2 force constants of an adsorbate by finite differences in our DFT code (80 atoms): 305 s on 16 vCPUs (AMD EPYC).", "rev-vdW-DF2 relaxation with a molecule's height held in our DFT code, with the learned potential PET-MAD choosing the steps, 2 runs (80 atoms): 47 to 82 s each on 16 vCPUs (AMD EPYC, Intel Xeon)."]}